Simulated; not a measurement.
{"formula": "C9H11AlO2Se", "space_group": "P-1", "property": "band gap under pressure", "method": {"name": "r²SCAN+rVV10, from cells of slightly less and more volume with the shape and atoms relaxed, at 0 K", "program": "dft", "known_error": "In our tests of r²SCAN on nine mostly stiff crystals without moments, the gap's dE/d ln V was on average 1.0 eV from the measured one and its dE/dP 7 meV per GPa, though a soft crystal's error per GPa can be many times that."}, "notes": ["Its molecules, chains or layers are only weakly bound to one another, so the modulus, and any slope per GPa, is rough.", "The remaining notes are on the crystal's structure and ground state.", "In a crystal of molecules, the gap in r²SCAN+rVV10 was typically 35 to 45% narrower than by G₀W₀ in our tests."], "caution": "The crystal's structure or ground state is in some doubt; see the notes after the results.", "values": {"gap_slope_with_pressure_meV_per_GPa": -188, "gap_slope_with_log_volume_eV": 1.86, "least_direct_gap_slope_with_log_volume_eV": 1.4, "hydrostatic_bulk_modulus_GPa": 9.9}, "structure": {"cell": {"a": 7.13, "b": 8.011, "c": 9.633, "alpha": 100.35, "beta": 90.86, "gamma": 109.13}, "sites": [["Al", "2i", 0.2138, 0.1096, 0.3618], ["H", "2i", 0.0133, -0.0158, 0.1172], ["H", "2i", 0.0387, 0.6972, 0.0563], ["H", "2i", 0.0818, 0.2196, 0.1581], ["H", "2i", 0.1181, 0.9138, 0.7611], ["H", "2i", 0.3209, 0.8236, 0.9169], ["H", "2i", 0.4286, 0.5694, 0.3323], ["H", "2i", 0.2922, 0.3135, 0.8123], ["H", "2i", 0.3441, 0.182, 1.0179], ["H", "2i", 0.4274, 0.8207, 0.5391], ["H", "2i", 0.4284, 0.7001, 0.6753], ["H", "2i", 0.4631, 0.9324, 0.717], ["C", "2i", 0.0168, 0.2504, 0.5811], ["C", "2i", 0.0305, 0.0981, 0.2039], ["C", "2i", 0.1863, 0.6984, 0.0863], ["C", "2i", 0.2176, 0.6286, 0.2036], ["C", "2i", 0.3449, 0.7681, 0.0075], ["C", "2i", 0.4051, 0.624, 0.241], ["C", "2i", 0.5007, 0.1712, 0.3575], ["C", "2i", 0.4378, 0.3082, 0.8399], ["C", "2i", 0.4673, 0.2356, 0.9557], ["O", "2i", 0.1209, 0.8959, 0.4214], ["O", "2i", 0.1691, 0.2689, 0.5119], ["Se", "2i", 0.0047, 0.4697, 0.6908]], "relaxed_in": "r²SCAN+rVV10", "starting_structure": "a measured one from the Crystallography Open Database"}, "ground_state": {"method": "r²SCAN+rVV10", "program": "dft", "energy_above_hull_meV_per_atom": 284, "band_gap_eV": 3.86, "magnetic_order": "none"}, "notes_on_the_results": {"notes": ["With 2% less and more volume (steps of 0.02 in ln V), and the shape and atoms relaxed, the pressure changes by +0.22 and −0.18 GPa, which is a bulk modulus of 9.9 GPa. Each 1% of volume changes a by 0.27%, b by 0.28% and c by 0.36%, and the angles too.", "The r²SCAN+rVV10 gap changes by −38 meV when squeezed and by +36 meV when stretched, so dE/d ln V is 1.86 eV and dE/dP is −188.5 meV per GPa.", "The least direct gap changes by −28 meV when squeezed and by +27 meV when stretched, so its dE/d ln V is 1.40 eV and its dE/dP is −141.6 meV per GPa.", "The remaining notes are on the crystal's structure and ground state.", "The crystal's relaxation moved far from the starting structure.", "Its volume ends 7% smaller than in the measured structure from which it began. The calculation leaves out thermal and zero-point expansion."]}, "run_times": {"this_property": ["r²SCAN+rVV10 relaxation in a fixed cell, 11 runs (48 atoms, 80 k-points): from 15 s (1 step) to 1.9 min (7 steps) on 16 vCPUs, summing to 12 min.", "r²SCAN+rVV10 single point with band energies, 3 runs (48 atoms, 24 k-points, bands at 52 k-points): 10 to 21 s each on 16 vCPUs, summing to 50 s.", "Together these used 3.4 vCPU-hours."]}}